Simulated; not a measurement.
{"subject": "Diffusion of Cl in place of Al, with one Al vacancy, along the coincidence interface of Al3Sc(111) with N-terminated TiN(111)", "series": ["Vacancies, alone or with a guest, diffusing along the coincidence interface of Al3Sc(111) with N-terminated TiN(111), in which the moving element changes", "Diffusion of Cl in place of Al, with one Al vacancy, along interfaces of Al3Sc (L12), in which the liner or cap changes"], "method": "Plane-wave PAW r²SCAN, at a cutoff of 510 eV, with no spin–orbit coupling, zero-point energy, tunnelling or entropy. The periodic cell has 156 sites and one defect, 10.0 Å from its images. Its size is fixed, as are the atoms at its second interface, 13.0 Å away through the Al3Sc and 8.8 Å on the other side. The perfect crystal's cell has 108 sites, and meshes that are about as dense. A learned potential proposed the defect's forms and the hops between them, some of several atoms at once, from 4.5 Å into the Al3Sc, where heights are negative, to 1.0 Å beyond the interface. The guest wasn't tried on the sites of the TiN or inside that, where it may lie lower. An optimiser of ours then relaxed on r²SCAN's forces the forms that might be lowest, and the forms and saddles of the lowest routes, aiming at 0.03 eV/Å, on 4 k-points and with a Gaussian smearing of 0.25 eV. Those runs had no spin. It passed by those of the host's hops that the potential, corrected by the case's DFT results, put about 0.3 eV or more under their route's top. Hops in which atoms pass from site to site in a ring round the cell, or that take an antisite about half its width from the rest of the defect, were left out. Each relaxed hop was traced from end to end, in steps that move no atom by more than about 1 Å, so a short one may have no points but its ends and its top. No frequencies were calculated. Each energy is a single point on 27 k-points, with a search for lower electronic states, extrapolated from a smearing of 0.15 eV. There the program solves a few k-points and interpolates to the rest, and the search's trials take a coarser mesh. The other methods are such single points on r²SCAN's deciding structures, on 27 k-points, scaled to their own volume of Al3Sc: PBEsol (480 eV, lengths × 0.9961) and RPBE (480 eV, lengths × 1.0128). Lengths, charges and moments are r²SCAN's. A route is a chain of hops that carries Cl on without end, at least partly along the named direction, and its migration barrier is its highest point over that defect's lowest form. A guest and its vacancy or extra atom travel together, within about half the cell's width, so routes on which they part are left out. Of the host's atoms only Al was sent from site to site, so forms and routes with antisites weren't sought, though any that turned up count. They could raise or lower the barrier. Each migration barrier counts from the lowest state in its own cell, so where the interface binds the mover it can have a higher one than the crystal and still carry more.", "known_errors": "In random cases without a gap, a second search, twice as hard and on another potential, changed the easiest direction's value by 0.03 eV on average (2% of the mean value), and by over 0.1 eV in 4 of 32, and the other direction's by 0.02 eV on average (1% of the mean value), and by over 0.1 eV in 3 of 32. In tests, mostly of metals' grain boundaries, a new search in a cell of about twice the area changed the easiest direction's value by 0.15 eV on average (8% of the mean value), and by over 0.1 eV in 7 of 12, and the other direction's by 0.13 eV on average (6% of the mean value), and by over 0.1 eV in 3 of 11. One ordered boundary or interface at 0 K isn't a real one, which is more disordered and has many routes. ", "lab_check": "This sort missed its lab check, of activation energies along wires' interfaces. Differences between liners or caps were off by 0.39 eV, or 128% of their measured size. Real liners and caps are often amorphous, and ours are crystals.", "clean_interface": {"method": "r²SCAN", "surface_cells_of_wire_and_partner": [1, 4], "angle_between_their_shortest_lattice_vectors_deg": 0.0, "wire_strain_percent": 0, "partner_principal_strains_percent": [-3.4, -3.4], "wire_thickness_A": 13.0, "partner_thickness_A": 8.8, "wire_atoms_in_a_full_layer": 12, "wire_atoms_added_at_the_interface": 0, "wires_outer_layers": [{"atoms": 12, "spacing_from_the_partners_first_layer_A": 1.15}], "pairs_across_the_interface": {"Al-N": {"shortest_A": 1.98, "within_2.3_A": {"pairs_per_nm2": 31.1, "mean_A": 1.98}}, "Al-Ti": {"shortest_A": 2.95, "within_3.37_A": {"pairs_per_nm2": 31.1, "mean_A": 2.96}}, "Sc-N": {"shortest_A": 2.16, "within_2.89_A": {"pairs_per_nm2": 10.4, "mean_A": 2.16}}, "Sc-Ti": {"shortest_A": 3.1, "within_3.96_A": {"pairs_per_nm2": 10.4, "mean_A": 3.1}}}, "work_of_separation_J_m2": 4.72, "work_of_parting_one_layer_within_the_wire_J_m2": 2.67, "found_by": "learned potentials' searches over translations and the number of the wire's formula units, with the lowest forms relaxed in r²SCAN. The orientation and termination were chosen, and the interface was kept sharp."}, "in_the_perfect_crystal": [{"defect": "Cl in place of Al, with one Al vacancy", "searched": {"PET-MAD": {"starts": 30, "forms": 9, "paths": 36}, "r²SCAN": {"forms": 3, "paths": 2, "further_tops_looked_at": 4}}, "forms": [{"form": "A", "Cl": {"neighbours_A": {"Sc": [2.52, 2.52], "Al": [2.62, 2.63]}, "next_atom_beyond_those_A": 3.22, "Voronoi_volume_A3": 21.6, "from_the_nearest_Al_site_A": 1.38, "Bader_charge_e": -0.97}, "emptiest_Al_site_before_it_was_emptied": {"neighbours_A": {"Sc": [2.89, 2.89, 2.89, 2.89], "Al": [2.89, 2.89, 2.89, 2.89, 2.89, 2.89, 2.89, 2.89]}, "next_atom_beyond_those_A": 4.09, "Voronoi_volume_A3": 17.1}, "nearest_atom_to_that_site_now_A": 1.51, "Cl_to_that_A": 1.51, "over_the_lowest_form_eV": {"r²SCAN": 0.0}}, {"form": "B", "Cl": {"neighbours_A": {"Sc": [2.79, 2.81, 2.86, 2.88], "Al": [2.8, 2.82, 2.82, 2.83, 3.24, 3.25, 3.26, 3.26]}, "next_atom_beyond_those_A": 3.67, "Voronoi_volume_A3": 18.0, "from_the_nearest_Al_site_A": 0.37, "Bader_charge_e": -1.0}, "emptiest_Al_site_before_it_was_emptied": {"neighbours_A": {"Sc": [2.89, 2.89, 2.89, 2.89], "Al": [2.89, 2.89, 2.89, 2.89, 2.89, 2.89, 2.89, 2.89]}, "next_atom_beyond_those_A": 4.09, "Voronoi_volume_A3": 17.1}, "nearest_atom_to_that_site_now_A": 2.85, "Cl_to_that_A": 4.09, "over_the_lowest_form_eV": {"r²SCAN": 1.08}}], "main_hops": [{"hop": 1, "between_forms": ["B", "A"], "atoms_that_move_A": [["Al", 2.97], ["Cl", 1.66]], "Cl_at_the_top": {"neighbours_A": {"Al": [2.59, 2.8, 2.96, 3.16, 3.21], "Sc": [2.6, 2.75, 3.07]}, "next_atom_beyond_those_A": 3.28, "Voronoi_volume_A3": 19.3, "Bader_charge_e": -1.0}, "top_over_its_two_ends_eV": {"r²SCAN": [0.52, 1.6]}, "top_over_the_lowest_form_eV": {"r²SCAN": 1.6}}], "lowest_route_in_any_direction": {"hops_in_a_repeat": 5, "repeat_A": 4.09, "highest_hop": 1, "migration_barrier_eV": {"r²SCAN": 1.6, "PBEsol": 1.51, "RPBE": 1.41}}}], "at_the_interface": [{"defect": "Cl in place of Al, with one Al vacancy", "searched": {"PET-MAD": {"starts": 84, "forms": 51, "paths": 326}, "r²SCAN": {"forms": 22, "paths": 17, "further_tops_looked_at": 45}}, "forms": [{"form": "A", "Cl": {"height_A": -1.7, "neighbours_A": {"Al": [2.45, 2.87], "Sc": [2.46, 2.62], "N": [2.83, 2.91]}, "next_atom_beyond_those_A": 3.17, "Voronoi_volume_A3": 19.3, "from_the_nearest_Al_site_A": 1.26}, "emptiest_Al_site_before_it_was_emptied": {"height_A": -2.99, "neighbours_A": {"Sc": [2.83, 2.88, 2.89, 2.89], "Al": [2.87, 2.87, 2.9, 2.9, 2.91, 2.91, 2.99, 2.99]}, "next_atom_beyond_those_A": 3.83, "Voronoi_volume_A3": 17.3}, "nearest_atom_to_that_site_now_A": 1.8, "Cl_to_that_A": 1.8, "over_the_lowest_form_eV": {"r²SCAN": 0.0}}, {"form": "B", "Cl": {"height_A": -1.7, "neighbours_A": {"Al": [2.46, 2.87], "Sc": [2.46, 2.62], "N": [2.83, 2.9]}, "next_atom_beyond_those_A": 3.17, "Voronoi_volume_A3": 19.3, "from_the_nearest_Al_site_A": 1.26}, "emptiest_Al_site_before_it_was_emptied": {"height_A": -2.99, "neighbours_A": {"Sc": [2.83, 2.88, 2.89, 2.89], "Al": [2.87, 2.87, 2.9, 2.9, 2.91, 2.91, 2.99, 2.99]}, "next_atom_beyond_those_A": 3.83, "Voronoi_volume_A3": 17.3}, "nearest_atom_to_that_site_now_A": 1.8, "Cl_to_that_A": 1.8, "over_the_lowest_form_eV": {"r²SCAN": 0.0}}, {"form": "C", "Cl": {"height_A": -1.7, "neighbours_A": {"Sc": [2.46, 2.61], "Al": [2.46, 2.87], "N": [2.83, 2.9]}, "next_atom_beyond_those_A": 3.17, "Voronoi_volume_A3": 19.3, "from_the_nearest_Al_site_A": 1.26}, "emptiest_Al_site_before_it_was_emptied": {"height_A": -2.99, "neighbours_A": {"Sc": [2.83, 2.88, 2.89, 2.89], "Al": [2.87, 2.87, 2.9, 2.9, 2.91, 2.91, 2.99, 2.99]}, "next_atom_beyond_those_A": 3.83, "Voronoi_volume_A3": 17.3}, "nearest_atom_to_that_site_now_A": 1.79, "Cl_to_that_A": 1.79, "over_the_lowest_form_eV": {"r²SCAN": 0.0}}, {"form": "D", "Cl": {"height_A": -1.47, "neighbours_A": {"Al": [2.4, 2.55, 2.97], "Sc": [2.51, 2.66], "N": [2.73, 2.79, 2.95]}, "next_atom_beyond_those_A": 3.08, "Voronoi_volume_A3": 16.3, "from_the_nearest_Al_site_A": 0.99}, "emptiest_Al_site_before_it_was_emptied": {"height_A": -0.53, "neighbours_A": {"N": [1.98, 1.98, 1.99]}, "next_atom_beyond_those_A": 2.8, "Voronoi_volume_A3": 12.6}, "nearest_atom_to_that_site_now_A": 2.06, "Cl_to_that_A": 2.84, "over_the_lowest_form_eV": {"r²SCAN": 0.55}}, {"form": "E", "Cl": {"height_A": -1.47, "neighbours_A": {"Al": [2.4, 2.55, 2.97], "Sc": [2.52, 2.66], "N": [2.73, 2.79, 2.95]}, "next_atom_beyond_those_A": 3.09, "Voronoi_volume_A3": 16.3, "from_the_nearest_Al_site_A": 1.0}, "emptiest_Al_site_before_it_was_emptied": {"height_A": -0.53, "neighbours_A": {"N": [1.98, 1.98, 1.99]}, "next_atom_beyond_those_A": 2.8, "Voronoi_volume_A3": 12.6}, "nearest_atom_to_that_site_now_A": 2.06, "Cl_to_that_A": 2.83, "over_the_lowest_form_eV": {"r²SCAN": 0.55}}, {"form": "F", "Cl": {"height_A": -1.48, "neighbours_A": {"Al": [2.42, 2.51, 3.0], "Sc": [2.47, 2.91, 3.03], "N": [2.73, 2.79, 2.86]}, "next_atom_beyond_those_A": 3.07, "Voronoi_volume_A3": 15.7, "from_the_nearest_Al_site_A": 0.97}, "emptiest_Al_site_before_it_was_emptied": {"height_A": -0.53, "neighbours_A": {"N": [1.98, 1.98, 1.99]}, "next_atom_beyond_those_A": 2.8, "Voronoi_volume_A3": 12.6}, "nearest_atom_to_that_site_now_A": 2.08, "Cl_to_that_A": 5.09, "over_the_lowest_form_eV": {"r²SCAN": 0.64}}, {"form": "G", "Cl": {"height_A": -1.47, "neighbours_A": {"Al": [2.4, 2.55, 3.01], "Sc": [2.48, 2.71], "N": [2.73, 2.75, 2.9]}, "next_atom_beyond_those_A": 3.11, "Voronoi_volume_A3": 15.7, "from_the_nearest_Al_site_A": 0.97}, "emptiest_Al_site_before_it_was_emptied": {"height_A": -0.53, "neighbours_A": {"N": [1.98, 1.98, 1.99]}, "next_atom_beyond_those_A": 2.8, "Voronoi_volume_A3": 12.6}, "nearest_atom_to_that_site_now_A": 2.08, "Cl_to_that_A": 5.65, "over_the_lowest_form_eV": {"r²SCAN": 0.66}}], "main_hops": [{"hop": 1, "between_forms": ["E", "D"], "atoms_that_move_A": [["Cl", 2.37]], "Cl_at_the_top": {"height_A": -1.47, "neighbours_A": {"Al": [2.2], "Sc": [2.4], "N": [2.55]}, "next_atom_beyond_those_A": 2.85, "Voronoi_volume_A3": 18.1}, "top_over_its_two_ends_eV": {"r²SCAN": [0.81, 0.82]}, "top_over_the_lowest_form_eV": {"r²SCAN": 1.37}}, {"hop": 2, "between_forms": ["one that isn't listed", "G"], "atoms_that_move_A": [["Al", 2.72]], "Al_at_the_top": {"height_A": -0.73, "neighbours_A": {"N": [1.8]}, "next_atom_beyond_those_A": 2.45, "Voronoi_volume_A3": 15.8}, "top_over_the_lowest_form_eV": {"r²SCAN": 1.89}}, {"hop": 3, "between_forms": ["F", "D"], "atoms_that_move_A": [["Al", 2.79]], "Al_at_the_top": {"height_A": -0.6, "neighbours_A": {"N": [1.8]}, "next_atom_beyond_those_A": 2.23, "Voronoi_volume_A3": 15.4}, "top_over_its_two_ends_eV": {"r²SCAN": [1.29, 1.38]}, "top_over_the_lowest_form_eV": {"r²SCAN": 1.93}}, {"hop": 4, "between_forms": ["F", "G"], "atoms_that_move_A": [["Al", 2.9]], "Al_at_the_top": {"height_A": -1.11, "neighbours_A": {"N": [1.86]}, "next_atom_beyond_those_A": 2.51, "Voronoi_volume_A3": 16.8}, "top_over_its_two_ends_eV": {"r²SCAN": [1.34, 1.32]}, "top_over_the_lowest_form_eV": {"r²SCAN": 1.98}}], "lowest_route_along_[10-1]": {"hops_in_a_repeat": 12, "repeat_A": {"[10-1]": 2.89, "[-12-1]": 5.01}, "highest_hop": 4, "migration_barrier_eV": {"r²SCAN": 1.98, "PBEsol": 2.11, "RPBE": 1.73}}, "lowest_route_along_[-12-1]": {"hops_in_a_repeat": 12, "repeat_A": {"[10-1]": 2.89, "[-12-1]": 5.01}, "highest_hop": 4, "migration_barrier_eV": {"r²SCAN": 1.98, "PBEsol": 2.11, "RPBE": 1.73}}}], "result": {"in the perfect crystal": {"migration_barrier_eV": {"r²SCAN": 1.6, "PBEsol": 1.51, "RPBE": 1.41}}, "along [10-1]": {"migration_barrier_eV": {"r²SCAN": 1.98, "PBEsol": 2.11, "RPBE": 1.73}}, "along [-12-1]": {"migration_barrier_eV": {"r²SCAN": 1.98, "PBEsol": 2.11, "RPBE": 1.73}}, "segregation_energy_eV_negative_if_bound": {"r²SCAN": -1.04, "PBEsol": -0.74, "RPBE": -0.85}, "easiest_top_over_the_lowest_state_in_the_perfect_crystal_eV": {"r²SCAN": 0.95, "PBEsol": 1.37, "RPBE": 0.87}, "easiest_direction_less_the_perfect_crystal_eV": {"r²SCAN": 0.39, "PBEsol": 0.6, "RPBE": 0.31}, "agreement": "The methods agree on the sign. In r²SCAN, PBEsol and RPBE the migration barrier is higher along the interface. They span 0.29 eV, or 48% of the largest.", "with_the_segregation_energy_counted": {"about": "That difference plus the segregation energy is the change in the activation energy of the flux that this defect carries, while it's dilute and in equilibrium with the perfect crystal. A strongly bound one soon fills its sites, and then gains less. Another defect may carry more.", "easiest_direction_less_the_perfect_crystal_eV": {"r²SCAN": -0.65, "PBEsol": -0.14, "RPBE": -0.54}, "agreement": "The methods agree on the sign. In r²SCAN, PBEsol and RPBE that flux has a lower activation energy along the interface. They span 0.51 eV, or 78% of the largest."}, "log10_rates": {"about": "The common logarithm of (kT/h) exp(−E/kT), per second, with that migration barrier as E. The prefactor is assumed, and entropies and correlation are left out, so it may be off by a few powers of ten. It's for a defect that is already there.", "at_100_C": {"easiest direction": {"r²SCAN": -13.9, "PBEsol": -15.6, "RPBE": -10.5, "spread": 5.1}, "perfect crystal": {"r²SCAN": -8.7, "PBEsol": -7.5, "RPBE": -6.2, "spread": 2.5}}, "at_400_C": {"easiest direction": {"r²SCAN": -1.7, "PBEsol": -2.7, "RPBE": 0.2, "spread": 2.9}, "perfect crystal": {"r²SCAN": 1.2, "PBEsol": 1.8, "RPBE": 2.6, "spread": 1.4}}}}, "structures": {"of": "Cl in place of Al, with one Al vacancy, at the interface, relaxed in r²SCAN", "cell_A": [[8.6688, 5.0049, 0.0], [-8.6688, 5.0049, 0.0], [2.8896, -1.6683, 21.8474]], "interface_at_z_A": 10.92, "symbols": "Sc Ti Ti Ti Ti N N N N Sc Ti Ti Ti Ti N N N N Sc Ti Ti Ti Ti N N N N Al Al Al Al Al Al Al Al Al Sc Sc Sc Sc Sc N N N N Ti Ti Ti Ti N N N N Ti Ti Ti Ti N N N N Sc Sc Sc Sc Sc N N N N Ti Ti Ti Ti N N N N Ti Ti Ti Ti N N N N Sc Sc Sc Sc Sc N N N N Ti Ti Ti Ti N N N N Ti Ti Ti Ti N N N N Al Al Al Al Al Al Al Al Al Al Al Al Al Al Al Al Al Al Al Al Al Al Al Al Al Al Al Al Al Al Al Al Al Al Al Al Al Al Al Al Al Al Al Cl", "lowest_form_A": [[4.33, 0.84, 20.41], [7.22, -0.83, 17.76], [2.89, 1.67, 17.79], [4.33, -0.82, 17.79], [5.76, 1.67, 17.79], [5.8, -0.01, 19.09], [1.44, 2.51, 19.23], [2.85, -0.01, 19.09], [4.33, 2.54, 19.09], [1.44, 5.84, 20.41], [4.33, 4.18, 17.76], [0.0, 6.68, 17.79], [1.44, 4.18, 17.79], [2.88, 6.68, 17.79], [2.91, 4.99, 19.09], [-1.45, 7.51, 19.23], [-0.04, 4.99, 19.09], [1.44, 7.55, 19.09], [7.22, 5.84, 20.41], [10.11, 4.18, 17.76], [5.78, 6.68, 17.79], [7.22, 4.18, 17.79], [8.65, 6.68, 17.79], [8.69, 4.99, 19.09], [4.33, 7.51, 19.23], [5.74, 4.99, 19.09], [7.22, 7.55, 19.09], [-0.05, 3.37, 20.22], [1.44, 0.79, 20.22], [2.93, 3.37, 20.22], [-2.94, 8.37, 20.22], [-1.45, 5.79, 20.22], [0.04, 8.37, 20.22], [2.84, 8.37, 20.22], [4.33, 5.79, 20.22], [5.82, 8.37, 20.22], [4.34, 0.86, 0.82], [-1.44, 4.19, 3.19], [1.46, 2.53, 5.59], [4.37, 0.98, 7.9], [-1.6, 4.18, 10.21], [2.86, 0.08, 11.6], [4.32, 2.46, 11.54], [5.81, 0.1, 11.62], [1.4, 2.52, 11.38], [4.32, 0.8, 12.82], [-0.03, 3.35, 12.83], [1.41, 0.85, 12.86], [2.88, 3.34, 12.84], [2.88, 1.67, 14.07], [7.21, -0.83, 14.05], [5.78, 1.67, 14.07], [4.33, -0.84, 14.06], [4.33, 2.5, 15.31], [2.88, 0.0, 15.31], [1.42, 2.51, 15.32], [5.77, 0.01, 15.31], [2.88, 3.33, 16.56], [1.44, 0.85, 16.55], [-0.0, 3.34, 16.56], [4.33, 0.84, 16.57], [1.44, 5.86, 0.82], [-4.32, 9.21, 3.18], [-1.45, 7.55, 5.57], [1.48, 5.91, 7.94], [-4.34, 9.15, 10.2], [-0.0, 5.03, 11.5], [1.46, 7.48, 11.52], [2.84, 4.99, 11.54], [-1.42, 7.53, 11.39], [1.44, 5.85, 12.87], [-2.9, 8.34, 12.85], [-1.43, 5.84, 12.86], [0.02, 8.36, 12.84], [0.0, 6.69, 14.08], [4.33, 4.15, 14.07], [2.89, 6.68, 14.06], [1.43, 4.17, 14.06], [1.44, 7.51, 15.31], [-0.0, 5.01, 15.31], [-1.44, 7.52, 15.32], [2.88, 5.0, 15.32], [-0.01, 8.35, 16.56], [-1.45, 5.85, 16.56], [-2.89, 8.34, 16.56], [1.44, 5.84, 16.57], [7.23, 5.86, 0.82], [1.45, 9.21, 3.18], [4.33, 7.52, 5.5], [7.26, 5.87, 7.96], [1.54, 9.2, 10.25], [5.81, 4.98, 11.55], [7.18, 7.48, 11.51], [8.65, 5.03, 11.52], [4.32, 7.38, 11.56], [7.21, 5.85, 12.87], [2.92, 8.37, 12.77], [4.32, 5.8, 12.87], [5.73, 8.37, 12.77], [5.76, 6.68, 14.07], [10.12, 4.18, 14.05], [8.65, 6.69, 14.07], [7.22, 4.17, 14.07], [7.22, 7.51, 15.31], [5.77, 5.0, 15.32], [4.33, 7.51, 15.3], [8.65, 5.01, 15.31], [5.76, 8.34, 16.56], [4.33, 5.85, 16.55], [2.89, 8.34, 16.56], [7.22, 5.85, 16.57], [-0.01, 3.36, 0.84], [1.44, 0.84, 0.84], [2.9, 3.36, 0.83], [2.89, 1.71, 3.19], [1.45, 4.21, 3.21], [0.0, 1.69, 3.22], [5.8, 0.02, 5.58], [4.34, 2.55, 5.52], [2.96, 0.04, 5.54], [0.01, 3.39, 7.95], [1.48, 0.89, 7.96], [2.87, 3.41, 7.91], [2.89, 1.65, 10.46], [5.77, 1.66, 10.47], [-2.9, 8.37, 0.84], [-1.45, 5.84, 0.84], [0.01, 8.37, 0.83], [0.0, 6.7, 3.19], [-1.44, 9.21, 3.2], [-2.9, 6.7, 3.21], [2.89, 5.04, 5.55], [1.43, 7.5, 5.5], [0.02, 5.05, 5.55], [-2.87, 8.42, 7.91], [-1.39, 5.93, 7.92], [-0.02, 8.37, 7.95], [0.06, 6.66, 10.4], [1.41, 4.23, 10.4], [2.89, 6.62, 10.46], [2.88, 8.37, 0.83], [4.34, 5.84, 0.83], [5.79, 8.37, 0.83], [5.79, 6.7, 3.19], [4.34, 9.21, 3.19], [2.88, 6.7, 3.17], [8.69, 5.04, 5.58], [7.22, 7.56, 5.61], [5.81, 5.08, 5.58], [2.8, 8.37, 7.73], [4.35, 5.92, 7.95], [5.76, 6.6, 10.48], [7.25, 4.23, 10.4], [8.58, 6.67, 10.39], [4.66, -1.07, 9.22]], "top_of_the_easiest_route_A": [[4.33, 0.84, 20.41], [7.22, -0.83, 17.76], [2.89, 1.67, 17.79], [4.33, -0.82, 17.79], [5.76, 1.67, 17.79], [5.8, -0.01, 19.09], [1.44, 2.51, 19.23], [2.85, -0.01, 19.09], [4.33, 2.54, 19.09], [1.44, 5.84, 20.41], [4.33, 4.18, 17.76], [0.0, 6.68, 17.79], [1.44, 4.18, 17.79], [2.88, 6.68, 17.79], [2.91, 4.99, 19.09], [-1.45, 7.51, 19.23], [-0.04, 4.99, 19.09], [1.44, 7.55, 19.09], [7.22, 5.84, 20.41], [10.11, 4.18, 17.76], [5.78, 6.68, 17.79], [7.22, 4.18, 17.79], [8.65, 6.68, 17.79], [8.69, 4.99, 19.09], [4.33, 7.51, 19.23], [5.74, 4.99, 19.09], [7.22, 7.55, 19.09], [-0.05, 3.37, 20.22], [1.44, 0.79, 20.22], [2.93, 3.37, 20.22], [-2.94, 8.37, 20.22], [-1.45, 5.79, 20.22], [0.04, 8.37, 20.22], [2.84, 8.37, 20.22], [4.33, 5.79, 20.22], [5.82, 8.37, 20.22], [4.31, 0.86, 0.81], [-1.48, 4.2, 3.15], [1.41, 2.55, 5.49], [4.29, 0.99, 7.88], [-1.48, 4.17, 10.27], [2.85, 0.05, 11.66], [4.37, 2.48, 11.59], [5.8, 0.08, 11.62], [1.53, 2.46, 11.54], [4.33, 0.8, 12.88], [0.0, 3.34, 12.72], [1.39, 0.84, 12.85], [2.88, 3.37, 12.83], [2.88, 1.67, 14.08], [7.22, -0.84, 14.05], [5.78, 1.68, 14.09], [4.33, -0.84, 14.09], [4.34, 2.51, 15.33], [2.88, -0.0, 15.32], [1.43, 2.51, 15.31], [5.77, 0.01, 15.32], [2.88, 3.33, 16.56], [1.44, 0.85, 16.56], [0.0, 3.34, 16.56], [4.33, 0.84, 16.58], [1.42, 5.86, 0.81], [-4.37, 9.21, 3.16], [-1.5, 7.56, 5.58], [1.37, 5.88, 7.92], [-4.45, 9.17, 10.23], [-0.02, 5.05, 11.58], [1.47, 7.47, 11.51], [2.92, 5.04, 11.64], [-1.43, 7.53, 11.4], [1.44, 5.79, 12.84], [-2.88, 8.35, 12.87], [-1.44, 5.84, 12.88], [0.02, 8.32, 12.86], [0.01, 6.67, 14.08], [4.34, 4.16, 14.09], [2.89, 6.67, 14.08], [1.44, 4.16, 14.06], [1.44, 7.5, 15.32], [0.01, 5.01, 15.31], [-1.44, 7.51, 15.34], [2.9, 5.0, 15.33], [-0.0, 8.34, 16.57], [-1.45, 5.84, 16.56], [-2.88, 8.34, 16.57], [1.44, 5.84, 16.58], [7.2, 5.86, 0.81], [1.41, 9.21, 3.16], [4.28, 7.53, 5.49], [7.18, 5.92, 7.95], [1.45, 9.28, 10.28], [5.81, 5.0, 11.53], [7.16, 7.5, 11.58], [8.64, 4.95, 11.62], [4.33, 7.4, 11.59], [7.25, 5.89, 12.83], [2.92, 8.36, 12.8], [4.36, 5.82, 12.9], [5.74, 8.39, 12.8], [5.79, 6.69, 14.08], [10.12, 4.16, 14.07], [8.66, 6.7, 14.07], [7.23, 4.17, 14.07], [7.22, 7.51, 15.31], [5.78, 5.0, 15.34], [4.34, 7.52, 15.32], [8.66, 5.0, 15.32], [5.77, 8.35, 16.56], [4.33, 5.85, 16.56], [2.89, 8.34, 16.57], [7.22, 5.85, 16.58], [-0.04, 3.37, 0.81], [1.42, 0.84, 0.82], [2.88, 3.37, 0.82], [2.86, 1.71, 3.16], [1.41, 4.22, 3.17], [-0.03, 1.7, 3.17], [5.73, 0.05, 5.53], [4.29, 2.56, 5.51], [2.87, 0.06, 5.5], [-0.17, 3.48, 7.68], [1.39, 0.87, 7.81], [2.83, 3.42, 7.82], [3.02, 1.59, 10.59], [5.77, 1.65, 10.48], [-2.92, 8.37, 0.82], [-1.47, 5.85, 0.82], [-0.02, 8.37, 0.82], [-0.05, 6.72, 3.17], [-1.48, 9.22, 3.19], [-2.92, 6.71, 3.18], [2.84, 5.06, 5.53], [1.37, 7.5, 5.47], [-0.04, 5.08, 5.49], [-2.94, 8.45, 7.91], [-1.51, 5.92, 7.96], [-0.06, 8.41, 7.96], [0.05, 6.62, 10.46], [0.9, 2.7, 9.81], [2.89, 6.6, 10.53], [2.86, 8.37, 0.82], [4.31, 5.84, 0.82], [5.77, 8.37, 0.82], [5.74, 6.7, 3.16], [4.3, 9.22, 3.17], [2.84, 6.7, 3.16], [8.63, 5.04, 5.55], [7.18, 7.49, 5.46], [5.74, 5.06, 5.55], [2.7, 8.36, 7.66], [4.27, 5.94, 7.95], [5.8, 8.36, 7.71], [5.78, 6.66, 10.51], [7.26, 4.25, 10.47], [4.15, -0.96, 9.44]]}, "run_times": ["search for forms and paths on the learned potential PET-MAD (155 atoms): 2,119 s on 16 vCPUs (AMD EPYC).", "r²SCAN relaxations of forms, paths and saddles in the DFT code, 16 runs (155 atoms): 15 to 175 s each on one H100.", "force constants on the learned potential PET-MAD, from which DFT's optimiser starts, 12 runs (155 atoms): 40 to 189 s each on 8 vCPUs (AMD EPYC, Intel Xeon).", "search for forms and paths on the learned potential PET-MAD, 17 runs (107 to 155 atoms): 2 to 683 s each on 8 vCPUs (AMD EPYC, Intel Xeon).", "r²SCAN single point, with a search for lower electronic states, in the DFT code, 12 runs (155 atoms): 38 to 50 s each on one H100.", "PBEsol stresses of the perfect crystal, for its lattice, in the DFT code (4 atoms): 5 s on 16 vCPUs (AMD EPYC).", "PBEsol single point, with a search for lower electronic states, in the DFT code, 4 runs (155 atoms): 20 to 24 s each on one H100.", "RPBE stresses of the perfect crystal, for its lattice, in the DFT code (4 atoms): 5 s on 16 vCPUs (AMD EPYC).", "RPBE single point, with a search for lower electronic states, in the DFT code, 4 runs (155 atoms): 21 to 22 s each on one H100.", "r²SCAN single point, with a search for lower electronic states, in the DFT code (156 atoms): 31 s on one H200.", "PBEsol single point, with a search for lower electronic states, in the DFT code (156 atoms): 17 s on one H200.", "RPBE single point, with a search for lower electronic states, in the DFT code (156 atoms): 18 s on one H200.", "r²SCAN relaxations of forms, paths and saddles in the DFT code, 6 runs (107 atoms): 58 to 524 s each on 8 vCPUs (AMD EPYC, AMD EPYC 9755, Intel Xeon).", "r²SCAN single point, with a search for lower electronic states, in the DFT code, 4 runs (107 to 108 atoms): 396 to 530 s each on 8 vCPUs (AMD EPYC, AMD EPYC 9755, Intel Xeon).", "PBEsol single point, with a search for lower electronic states, in the DFT code, 3 runs (107 to 108 atoms): 115 to 172 s each on 8 vCPUs (AMD EPYC, AMD EPYC 9755).", "RPBE single point, with a search for lower electronic states, in the DFT code, 3 runs (107 to 108 atoms): 118 to 178 s each on 8 vCPUs (AMD EPYC, AMD EPYC 9755, Intel Xeon 6975P-C)."]}